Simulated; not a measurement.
{"formula": "La3AgIn3Ge2", "space_group": "P-62m", "property": "electric field gradients and quadrupole couplings", "method": {"name": "r²SCAN", "program": "dft", "known_error": "In our tests on 74 crystals, 83 quadrupole couplings of various elements lay typically 10% from the measured ones, and within 25% four times in five, though small ones can be far off."}, "notes": ["The gradients are for atoms at rest. Vzz is the tensor's principal value of largest size. A coupling is the size of eQVzz/h, for the isotope's tabulated quadrupole moment Q (Stone, IAEA, INDC(NDS)-0833, 2021).", "Spin–orbit coupling is left out, which can move the gradients at and beside In. In our tests it moved some heavy elements' by next to nothing, and Bi's in Bi₂Se₃ by over half."], "caution": "Some of these results are doubtful; see the notes after them.", "values": {"sites": {"La": {"Vzz_1e21_V_per_m2": 4.79, "asymmetry": 0.27, "isotope": "139La", "quadrupole_coupling_size_MHz": 23.9, "highest_NQR_line_MHz": 5.08}, "Ag": {"Vzz_1e21_V_per_m2": -3.55, "asymmetry": 0.0}, "In": {"Vzz_1e21_V_per_m2": -7.79, "asymmetry": 0.44, "Vzz_axis": "along c", "isotope": "115In", "quadrupole_coupling_size_MHz": 145, "highest_NQR_line_MHz": 23.9}, "Ge": {"Vzz_1e21_V_per_m2": -13.4, "asymmetry": 0.0, "isotope": "73Ge", "quadrupole_coupling_size_MHz": 63.4, "highest_NQR_line_MHz": 10.6}}}, "structure": {"cell": {"a": 7.656, "c": 4.542}, "sites": [["La", "3f", 0.4117, 0, 0], ["Ag", "1a", 0, 0, 0], ["In", "3g", 0.7576, 0, 0.5], ["Ge", "2d", "1/3", "2/3", 0.5]], "relaxed_in": "r²SCAN", "starting_structure": "a guess, made by putting other elements into a known structure and scaling its cell"}, "ground_state": {"method": "r²SCAN", "program": "dft", "energy_above_hull_meV_per_atom": 14, "magnetic_order": "none"}, "notes_on_the_results": {"notes": ["By Löwdin's projections, In's p orbital along the axis of Vzz holds 0.86 electrons, and the two across it 0.66 each on average. These counts move charge from anions to cations, so they compare only between sites with like neighbours, and to about 0.03 electron. In our tests such counts followed large changes of a gradient, but not always those of about 10%.", "At La, Ag and Ge, a coarser mesh of k-points may change the gradient by up to a quarter, or by 0.04 × 10²¹ V/m² where it is small."]}, "run_times": {"this_property": ["r²SCAN single point with electric field gradients (9 atoms, 2,178 k-points): 25 s on 16 vCPUs (AMD EPYC).", "r²SCAN single point with electric field gradients (9 atoms, 1,134 k-points): 55 s on 4 vCPUs (AMD EPYC).", "r²SCAN single point (9 atoms, 539 k-points): 34 s on 4 vCPUs (AMD EPYC).", "Together these used 13 vCPU-minutes."]}}